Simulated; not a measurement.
{"formula": "Sr2TiSnO6", "space_group": "C2/m", "property": "spin–orbit splittings at the band edges", "method": {"name": "r²SCAN with spin–orbit coupling", "program": "dft", "known_error": "In our tests on 11 semiconductors with no atom heavier than tellurium, r²SCAN's split-off energies were typically 5% under the measured ones (in Carrier and Wei, arXiv:cond-mat/0403409), while its gaps are usually too narrow, and its spin splittings have had only one test against measurement (Sakano et al., arXiv:1205.3005)."}, "notes": ["The bands, and so the gap, were made self-consistent with spin–orbit coupling, with no atom moved.", "The crystal has an inversion, which with time reversal keeps every level twofold, so no band's spins are split.", "Coordinates of k are in the reciprocal axes of the conventional cell.", "The remaining notes are on the crystal's structure and ground state.", "In a wide-gap oxide of Ti, V, Nb, Ta, Mo or W, the gap in r²SCAN is typically 0 to 15% below the measured edge of absorption, by our tests."], "structure": {"cell": {"a": 9.726, "b": 5.62, "c": 5.651, "beta": 125.44}, "sites": [["Sr", "4i", 0.2502, 0, 0.7534], ["Ti", "2a", 0, 0, 0], ["Sn", "2d", 0, 0.5, 0.5], ["O", "4i", 0.2442, 0, 0.2974], ["O", "8j", 0.0279, 0.2447, 0.7839]], "relaxed_in": "r²SCAN", "starting_structure": "a calculated one from the Alexandria database"}, "values": {"r²SCAN_gap_without_the_coupling_eV": 3.56, "r²SCAN_gap_with_the_coupling_eV": 3.56, "valence_top_at": "near k = (0.5, 0, 0)", "conduction_bottom_at": "zone-boundary point k = (1, 0, 0)", "valence_spin_splitting_meV": 0, "valence_spin_splitting_coefficient_α_eV_Å": 0, "conduction_spin_splitting_meV": 0, "conduction_spin_splitting_coefficient_α_eV_Å": 0}, "ground_state": {"method": "r²SCAN", "program": "dft", "energy_above_hull_meV_per_atom": 8, "magnetic_order": "none"}, "notes_on_the_results": {"notes": ["Without the coupling, neither edge is a threefold level that lies clear of the other bands, so no split-off energy is given."]}, "run_times": {"this_property": ["r²SCAN+SOC single point with band energies (10 atoms, 4×4×4 k-mesh, with a search for the band edges over many further k-points): 10 s on 16 vCPUs (AMD EPYC)."]}}